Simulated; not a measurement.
{"formula": "Ca2RuAgN", "space_group": "P4/mmm", "property": "optical response and colour of a metal", "method": {"name": "r²SCAN", "program": "dft", "known_error": "In our tests on 21 metals, its reflectance near 633 nm missed the measured one by 4 percentage points in the median, but by 19 to 28 in copper, TiN and AuAl₂, and in an earlier test by 38 in VN."}, "notes": ["The spectrum is that of independent particles, without local fields or spin–orbit coupling. The free electrons' damping isn't calculated, but taken as 0.1 eV. The transitions between bands are smeared by 0.1 eV, and their lifetimes, which would smooth peaks and dips, are left out.", "A reflectance is a flat surface's at normal incidence, and the colour is that of its mirror reflection in daylight. They and ε are means over polarisations. The film is free-standing and has that mean ε, and the sunlight is AM1.5G. The sphere is far smaller than the wavelength, and a value for a range is a mean over photon energy.", "r²SCAN puts the filled d bands of Ag too high, so any transitions from them begin too low, in a true metal by some tenths of an eV.", "The lowest plasmon is taken as the first energy at which ε₁ rises through zero with an ε₂ under 2, or under 5 if that zero is sharp. The strongest peak of energy loss can lie far higher. Over 8 eV ε₁ often grazes zero, so the plasmon can be many eV wide, and another zero could have counted. Its energy hasn't been tested against measurement."], "values": {"unscreened_plasma_energy_of_free_electrons_eV": 4.77, "least_unscreened_plasma_energy_over_polarisations_eV": 2.78, "polarisation_of_plasmon_and_onset": "along c", "lowest_plasmon_eV": 8.09, "interband_onset_eV": null, "reflectance_percent": {"450 nm": 55, "550 nm": 55, "633 nm": 58, "650 nm": 59}, "permittivity_at_633_nm": {"ε1": -4.8, "ε2": 10}, "interband_ε2": {"0.5 eV": 51, "0.75 eV": 48, "1 eV": 23, "1.25 eV": 18, "1.5 eV": 13, "2 eV": 10, "3 eV": 5.6, "5 eV": 4.1}, "plasmonic_quality_−ε1/ε2_at_633_nm": 0.45, "colour_CIELAB": {"L*": 80, "a*": 1, "b*": 1, "C*": 2}, "sunlight_absorbed_by_an_opaque_piece_percent": 36, "daylight_through_a_10_nm_film_percent": 38, "width_of_hyperbolic_range_eV": 0.0, "absorption_of_a_small_sphere_in_water_um2_per_um3": {"400 to 700 nm": 31, "700 to 1350 nm": 6.0}, "mean_interband_ε2_from_800_to_2500_nm": 29}, "structure": {"cell": {"a": 5.042, "c": 3.77}, "sites": [["Ca", "2e", 0, 0.5, 0.5], ["Ru", "1a", 0, 0, 0], ["Ag", "1c", 0.5, 0.5, 0], ["N", "1b", 0, 0, 0.5]], "relaxed_in": "r²SCAN", "starting_structure": "a calculated one from the Alexandria database"}, "ground_state": {"method": "r²SCAN", "program": "dft", "energy_above_hull_meV_per_atom": 65, "magnetic_order": "none"}, "notes_on_the_results": {"notes": ["The free electrons' plasma energy is 4.77 eV (2.8 across c and 7.3 along c). The plasmon is given for light polarised along c, where the crystal conducts best. That polarisation's ε₁ first rises through zero at 4.11 eV, but with an ε₂ of 3.2 that is too damped to count as a plasmon. With such a loss a zero counts only if its width is under a fifth of its energy, and this one's width is 1.31 eV. The lowest zero that is sharp, or has little loss, is the plasmon at 8.09 eV.", "Up to 8 eV, the mean ε₂ of the transitions between bands has local peaks of 50 at 0.6 eV and 4.4 at 5.5 eV. For light polarised along c, the ε₂ of the transitions between bands is already over 1 at 0.3 eV, the lowest energy that is looked at, so no onset is given. A clear window, in which it stays under 1 just above the plasmon, is looked for only where the plasmon lies under 5 eV.", "At 633 nm, by axis, ε is −1.8 + 13i across c and −11 + 5.9i along c. Depending on the polarisation, it reflects 49% across c and 77% along c, a contrast of 27 points by the unrounded values.", "Between 0.5 and 5 eV, a small sphere of it in water absorbs with its most prominent peak at 3.80 eV, where its cross-section for each volume is 86 μm² per μm³ and ε is −1.7 + 3.7i for the polarisation that absorbs most. The sphere's plasmon needs ε₁ near −3.5 and a small ε₂.", "From 5.55 eV to 6.37 eV, ε₁ is negative for one polarisation and positive for another, and that is the widest of several such stretches. But to count as hyperbolic it has to be larger in size than ε₂ in both, and no such range is 0.05 eV wide. Within that stretch it comes nearest at 6.00 eV, where ε is 0.78 + 3.3i across c and −0.25 + 4.6i along c."]}, "run_times": {"this_property": ["r²SCAN single point with independent-particle optics (5 atoms, 576 k-points, 288-point k-mesh for the optics, 76 bands, k·p interpolation between the k-points): 37 s on 4 vCPUs (AMD EPYC)."]}}